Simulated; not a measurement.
{"property": "XPS core-level shifts at a defect", "host": "4H-SiC", "formula": "SiC", "space_group": "P6_3mc", "defect": "F on a site of C next to an interstitial F", "symbol": "F_C–F_i(0)", "charge": 0, "series": ["Core-level shifts of F in 4H-SiC", "Core-level shifts of the host's atoms around a guest on a site of C next to an interstitial F in 4H-SiC"], "method": "Every value is calculated by DFT, and not measured, in the plane-wave PAW program VASP 6.6.1. The cell has 160 sites, on a lattice from r²SCAN in our DFT code, with one mean-value k-point, a cutoff of 410 eV and the PAW files C, F and Si_GW. The start is the lowest state of this charge in an earlier search of many sites, shapes and spins, in r²SCAN and HSE06. Its relaxation is in the meta-GGA r²SCAN, as a closed shell. That state's bonds, charges and core levels are used to choose at most three atoms, within 5.5 Å of the defect. On that structure, r²SCAN, the screened hybrid HSE06 and the GGA PBEsol give each one's binding energy as the difference of two total energies (ΔSCF), without and with a whole core hole. Its electron leaves the cell, the valence electrons relax, and the atoms and the other core electrons are held. The hole has no spin, and there is no spin–orbit coupling. Such an energy holds a constant of the PAW file, so only its shift is given, from a reference in the same supercell. Our own code aligns each cell with the perfect one by its far atoms' core levels, and takes out the potential of a charged defect's images, as Kumagai and Oba's point charges (Phys. Rev. B 89, 195205) in the crystal's calculated static permittivity. Bader charges are from critic2, with the smooth valence density summed in the whole density's basins, so they can differ from all-electron ones. The warm-ups start from neutral atoms' density, which in a charged cell draws a harmless warning from VASP's mixer (BRMIX).", "definitions": "A positive shift is to a higher binding energy. It's that between two peaks of one sample, with one Fermi level, in the limit of few defects. A defect that moves the Fermi level also moves all the peaks together, which isn't counted. A charged defect's own potential is counted, with no screening by free carriers or by a nearby defect of the other sign. The initial-state part is from the Kohn–Sham core level in the ground state, and the screening part is the rest, which is negative where the electrons screen the hole better than at the reference. The final state is the one that an SCF with a closed shell reached, and there are no satellites, widths or intensities. Few atoms lie beside a dilute defect, so a shift doesn't show that its peak could be seen. A small v is a vacancy.", "lab_check": "This method missed its lab check, whose mark was a mean miss of 25%. On 36 shifts of a host's atom with one or two known bonds changed, r²SCAN's mean miss was 0.63 eV, or 56% of the measured shifts' mean size (59% in HSE06 and 52% in PBEsol). Of the 34 that were measured at 0.3 eV or more, it gave 33 the right sign and 1 almost no shift, but it gave the smaller shift of Si–H in silicon the wrong sign. All are lines of O, C, Si, Ge or As, so no metal's line was checked, and none was measured at a lone defect in a bulk crystal. They are of the same bond at a surface, at an interface or in a film, where its strain, screening and charge differ. Our shift was too large in 13 of the 14 where our defect was charged (mostly O–H), and too small in 15 of the 22 where it was neutral. On 6 shifts between two forms of a guest, mostly in heavily doped or implanted samples, r²SCAN's mean miss was 2.55 eV (89%), with every sign right. Most of that miss is from two shifts in SiO₂ between forms of opposite charge, which it made about 2.5 times too large.", "known_error": "In our tests in r²SCAN, a cell about twice as large moved 35 shifts at 16 charged defects by a mean 0.02 eV (1.5% of their mean size) and at most 0.08, and 12 shifts at 6 neutral ones by a mean 0.04 eV (6%) and at most 0.15, at a deep defect in silicon. A cutoff of 600 eV with harder PAW files for the light elements moved 20 shifts by a mean 0.01 eV (0.7%). Like atoms' core levels in the perfect cells differ by up to 0.04 eV, and mostly by under 0.01, so a shift of under 0.1 eV means little. Searching 61 defects again, with three times the random moves, found a lower state at 7 of their 183 stable charges (4%).", "notes": ["In our tests on a few gas molecules, the frozen core of this PAW file for Si made Si 2p shifts about 10% larger than all-electron ΔSCF's in PySCF with bonds to F or Cl, and about 20% with bonds to O."], "lines": [{"line": "F 1s", "atom": "F1", "which": "the defect's own F", "neighbours_in_r²SCAN": "2 Si at 1.76 to 1.82 Å and 1 F at 2.04 Å", "Bader_charge_in_r²SCAN_e": -0.97, "against": "the line of F_C(+1) in the same crystal", "note": "With the hole the far atoms feel only part of the charge that they do of a hole in the perfect crystal (56% in r²SCAN, 56% in HSE06 and 54% in PBEsol). So some charge may have fallen towards that hole, or another final state may lie close by, and this shift is less sure.", "shift_eV": {"r²SCAN": -1.09, "HSE06": -1.13, "PBEsol": -1.01}, "agreement_between_methods": "The three methods agree on the sign. They span 0.12 eV, or 11% of their mean size.", "parts_in_r²SCAN_eV": {"initial_state": -1.05, "screening": -0.04}, "alignment_and_images_included_in_r²SCAN_eV": -0.26, "reference_sites_in_r²SCAN": [{"neighbours": "2 Si at 1.79 to 1.80 Å", "Bader_charge_e": -0.99}]}, {"line": "Si 2p", "atom": "Si3", "which": "the Si whose bonds the defect changes most, or one of several such, which is on or near a site of its own, 1.7 Å from the nearest part of the defect", "neighbours_in_r²SCAN": "1 F at 1.74 Å and 3 C at 1.83 to 1.85 Å", "Bader_charge_in_r²SCAN_e": 2.78, "against": "the line of Si on the same kind of site in the perfect crystal", "note": "With the hole the far atoms feel only part of the charge that they do of a hole in the perfect crystal (55% in r²SCAN, 55% in HSE06 and 58% in PBEsol). So some charge may have fallen towards that hole, or another final state may lie close by, and this shift is less sure.", "shift_from_the_mean_line_of_all_its_sites_eV": {"r²SCAN": 0.35, "HSE06": 0.36, "PBEsol": 0.37}, "agreement_between_methods": "The three methods agree on the sign. They span 0.02 eV, or 5% of their mean size.", "parts_in_r²SCAN_eV": {"initial_state": 0.81, "screening": -0.44}, "alignment_and_images_included_in_r²SCAN_eV": 0.07, "reference_sites_in_r²SCAN": [{"is_this_atom's": true, "share": 0.5, "neighbours": "4 C at 1.88 to 1.89 Å", "Bader_charge_e": 2.74, "shift_from_the_mean_eV": -0.02}, {"share": 0.5, "neighbours": "4 C at 1.89 to 1.90 Å", "Bader_charge_e": 2.73, "shift_from_the_mean_eV": 0.02}]}, {"line": "C 1s", "atom": "C20", "which": "of the C at and around the defect, the one with the largest initial-state shift, which is on or near a site of its own, 3.3 Å from the nearest part of the defect", "neighbours_in_r²SCAN": "4 Si at 1.86 to 1.90 Å", "Bader_charge_in_r²SCAN_e": -2.74, "against": "the line of C on the same kind of site in the perfect crystal", "shift_eV": {"r²SCAN": 0.35, "HSE06": 0.34, "PBEsol": 0.33}, "shift_from_the_mean_line_of_all_its_sites_eV": {"r²SCAN": 0.32, "HSE06": 0.31, "PBEsol": 0.31}, "agreement_between_methods": "The three methods agree on the sign. They span 0.02 eV, or 6% of their mean size.", "parts_in_r²SCAN_eV": {"initial_state": 0.46, "screening": -0.11}, "alignment_and_images_included_in_r²SCAN_eV": 0.07, "reference_sites_in_r²SCAN": [{"is_this_atom's": true, "share": 0.5, "neighbours": "4 Si at 1.88 to 1.90 Å", "Bader_charge_e": -2.73, "shift_from_the_mean_eV": -0.03}, {"share": 0.5, "neighbours": "4 Si at 1.89 Å", "Bader_charge_e": -2.73, "shift_from_the_mean_eV": 0.03}]}], "structure_in_r²SCAN": {"shape": "One F lies between the sites, with 2 Si at 1.76 to 1.82 Å and 1 F at 2.04 Å. One F lies 0.99 Å from a 4-fold site of C, with 2 Si at 1.74 to 1.85 Å and 1 F at 2.04 Å. Those two atoms are 2.04 Å apart. The site of C that holds F is of kind 2 of 2, which has 4 Si at 1.89 Å in the perfect crystal.", "largest_force_eV_per_Å": 0.04, "triplet_above_the_closed_shell_at_this_structure_and_k_point_eV": 0.58, "nearest_and_most_shifted_atoms": {"columns": "atom, x, y and z (Å from the defect's middle), Bader charge (e), and initial-state shift (eV; C 1s, F 1s and Si 2p) from its own site in the perfect crystal, or for one of the defect's own atoms from its reference", "rows": ["F1 0.025 0.819 0.607 -0.97 -1.05", "F2 -0.025 -0.819 -0.607 -0.97 -1.01", "Si3 -0.012 -0.118 -2.195 +2.78 +0.81", "Si4 1.760 1.045 0.783 +2.71 +0.65", "Si5 -1.776 1.034 0.769 +2.66 +0.60", "Si6 -0.006 -2.130 0.692 +2.65 +0.58", "C7 1.577 2.705 0.010 -2.77 -0.02", "C8 -1.588 -0.958 -2.590 -2.76 +0.02", "C9 -1.572 2.689 0.006 -2.78 +0.02", "C10 1.586 0.863 2.605 -2.74 +0.07", "C11 1.569 -0.954 -2.584 -2.75 +0.03", "C12 -1.585 0.860 2.594 -2.74 +0.10", "C13 -1.582 -2.768 0.002 -2.77 +0.04", "C14 1.568 -2.753 -0.002 -2.78 +0.07", "Si15 -0.003 -0.031 3.159 +2.71 +0.24", "Si16 -0.004 3.545 0.636 +2.72 +0.08", "C17 -0.003 1.707 -2.482 -2.75 +0.46", "C18 3.044 -0.032 0.005 -2.77 +0.44", "C19 -3.065 -0.051 0.001 -2.78 +0.42", "C20 -0.005 -1.820 2.522 -2.74 +0.46"]}, "references": {"F_C(+1)": "One F lies 0.86 Å from a 4-fold site of C, with 2 Si at 1.79 to 1.80 Å. The site of C that holds F is of kind 2 of 2, which has 4 Si at 1.89 Å in the perfect crystal."}, "primitive_cell_Å": ["3.0779 0.0000 0.0000", "-1.5390 2.6655 0.0000", "0.0000 0.0000 10.0772"], "supercell_matrix": [[0, 4, 0], [2, -1, -1], [-5, -2, 0]], "nearest_image_Å": 12.3}, "run_times": ["r²SCAN relaxation in VASP, with core levels and a triplet's single point, 2 runs (160 to 161 atoms): 480 to 634 s each on 16 vCPUs (AMD EPYC).", "r²SCAN relaxation of the perfect cell in VASP, with core levels and Bader charges (160 atoms): 369 s on 16 vCPUs (AMD EPYC).", "r²SCAN single point in VASP, and its Bader charges in critic2, 3 runs (160 to 161 atoms): 179 to 308 s each on 16 vCPUs (AMD EPYC).", "r²SCAN single points without a core hole and with each, in VASP, from a semilocal warm-up, 4 runs (160 to 161 atoms): 379 to 995 s each on 16 vCPUs (AMD EPYC).", "HSE06 single point without a core hole, in VASP, from a semilocal warm-up, 3 runs (160 to 161 atoms): 336 to 651 s each on 16 vCPUs (AMD EPYC, Intel Xeon).", "HSE06 single point with a core hole, in VASP, from a semilocal warm-up, 8 runs (160 to 161 atoms): 397 to 791 s each on 16 vCPUs (AMD EPYC).", "PBEsol single points without a core hole and with each, in VASP, from a semilocal warm-up, 4 runs (160 to 161 atoms): 191 to 515 s each on 16 vCPUs (AMD EPYC).", "PBEsol single point without a core hole, in VASP, from a semilocal warm-up (160 atoms): 72 s on 16 vCPUs (AMD EPYC)."]}